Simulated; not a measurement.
{"formula": "Cs3Pu4Cl12", "space_group": "Im-3", "property": "magnetic ordering temperature, exchange couplings and magnons", "method": {"name": "r²SCAN linear response, with a classical Monte Carlo", "program": "The DFT code and UppASD 6.0.2", "known_error": "Our tests had too few crystals with such spins to give its error, but a weak ferromagnet's temperature can be over ten times too high."}, "notes": ["These values belong to the calculated collinear order, which may well not be the real one, and another order would have others.", "The spins are turned slightly, with all the electrons free to relax, and the energy is mapped on E = −Σ J e·e over pairs of unit vectors, so a positive J favours parallel spins.", "The response is on a k-mesh of 125 points, with 202 empty bands and a smearing of 0.1 eV.", "The response leaves out the U with which the crystal was relaxed.", "The Curie–Weiss temperature is much rougher than an ordering temperature, and can have the wrong sign where couplings compete.", "The remaining notes are on the crystal's structure and ground state.", "In our tests, r²SCAN+U put plutonium's dihalides, Pu₂Cl₅ and Pu₂Br₅ 40 to 110 meV per atom below mixtures of the metal and the trihalide. That is doubtful, since a study of the phase diagram of Pu and PuCl₃ found no lower chloride (Los Alamos report LADC-5728).", "The ground state's moments on plutonium are the spins alone, without the orbital moments that spin–orbit coupling brings. The real moments on plutonium, and their order, may be quite different, and in many such metals they vanish.", "r²SCAN+U can choose the wrong magnetic order, or give one to a crystal that really has none."], "caution": "Some of these results are doubtful; see the notes after them.", "values": {"curie_temperature_K": null}, "structure": {"cell": {"a": 11.208}, "sites": [["Cs", "6b", 0, 0.5, 0.5], ["Pu", "8c", 0.25, 0.25, 0.25], ["Cl", "24g", 0, 0.2374, 0.2826]], "relaxed_in": "r²SCAN+U (U = 1 eV on Pu)", "starting_structure": "a calculated one from the Alexandria database"}, "ground_state": {"method": "r²SCAN+U", "program": "dft", "energy_above_hull_meV_per_atom": 0, "magnetic_order": "ferromagnetic"}, "notes_on_the_results": {"notes": ["Because of the f moments of Pu, none of the figures below is given as a value.", "An oxide or a halide without a gap is often a false metal, whose couplings can be far from the real crystal's.", "In this calculation it is a metal. Its spins are Pu 5.75 μB, with what they induce around them. Spin–orbit coupling is left out, and the functional describes the f moments of Pu badly, so what follows may be far from the truth.", "The chief couplings in meV, each with the first atom's number of such neighbours: Pu–Pu +3.49 to +5.36 (6 at 5.60 Å), −0.02 to +0.07 (12 at 7.93 Å), +0.01 to +0.05 (6 at 11.21 Å).", "All of one atom's couplings add up to: Pu +25.9 meV. The model fades them out between 7 and 14 Å, and each sum is of the faded ones, though the chief couplings are given whole. Pairs that the crystal's symmetry relates have different couplings in this order, which no Heisenberg model on a rigid lattice would give. The couplings are therefore averaged for all but the magnons, and then add up to: Pu +25.9 meV.", "In the model this order is stable against every small turn, so no spiral, canting or other order lies lower.", "In a classical Monte Carlo (UppASD) it orders at 73 K, against 100 K in mean field. The Curie–Weiss temperature is +100 K.", "Magnons, by UppASD's linear spin-wave theory without anisotropy: their band is 18 meV wide, and the stiffness D of ħω = Dq² is 48 meV Å². That is an exchange stiffness A of 0.63 pJ/m. The higher magnons would be broadened by the electrons' spin flips.", "The remaining notes are on the crystal's structure and ground state.", "The lowest calculated mixture of competing phases rests on the fitted energy of Pu, with which that metal's compounds can be off by 1 eV for each of its atoms. Alloys and other metal-rich compounds of Pu are left out in r²SCAN+U, and one of them might lower the mixture.", "An order of the f orbitals shifts atoms by up to 0.01 Å, which is averaged out in the structure that is given.", "The crystal comes out as a metal with its U, which suits insulators: a U favours moments, and an order of charges or orbitals that would open a gap can be missed.", "Spin–orbit coupling takes the ground state's density of states at the Fermi level from 0.63 to 0.82 per eV per atom. So large a change may come from a sharp peak, and is then unreliable."]}, "run_times": {"this_property": ["r²SCAN single point (19 atoms, 3×3×3 k-mesh, spin-polarised, light settings): 31 s on 16 vCPUs (Intel Xeon).", "r²SCAN single point with exchange couplings (19 atoms, 5×5×5 k-mesh, spin-polarised): 12 min on 32 vCPUs (AMD EPYC).", "UppASD, classical Heisenberg Monte Carlo temperature scan with the model's ground state and spin waves (4 spins and 160 couplings per cell, supercells of some thousands of spins): 18 s on 16 vCPUs (AMD EPYC).", "Together these used 6.6 vCPU-hours."]}}